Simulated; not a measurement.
{"formula": "CoAs2O6", "space_group": "P-31m", "property": "infrared spectrum", "method": {"name": "PBEsol+U (U = 3.32 eV on Co), from the harmonic vibrations at Γ and the Born charges", "program": "dft", "known_error": "In our tests of r²SCAN on 200 measured infrared and Raman lines of 41 crystals, half of the frequencies were within 1.6% and nine in ten within 7%, soft ones worst, but no intensity was compared with a measurement; none of those tests was in PBEsol+U."}, "notes": ["By symmetry, the optical modes are 2A1g + 4Eg, seen in Raman spectra alone; 3A2u + 4Eu, seen in infrared spectra alone; and A1u + 2A2g, seen in neither.", "The lines are at their harmonic, transverse frequencies. Stability away from Γ wasn't calculated. Only some are described one by one, mostly the strongest. Intensities are areas, averaged over directions and for a mole of the formula as it's written. A relative one has the largest as 100, and is null where symmetry forbids the line. Brackets give the direction of the field that is absorbed. Only the main shares of the kinetic energy are given. A line with no motion named may still stretch bonds.", "The remaining notes are on the crystal's structure and ground state.", "In our tests on oxides, the gap in r²SCAN with a U missed measured ones by 0.5 eV on average, and was about as often too wide as too narrow.", "r²SCAN+U can choose the wrong magnetic order, or give one to a crystal that really has none."], "structure": {"cell": {"a": 4.789, "c": 4.503}, "sites": [["Co", "1a", 0, 0, 0], ["As", "2d", "1/3", "2/3", 0.5], ["O", "6k", 0.3638, 0, 0.276]], "relaxed_in": "r²SCAN+U (U = 2.3 eV on Co)", "starting_structure": "a calculated one from the Materials Project"}, "values": {"infrared_active_lines": 7, "strongest_line_cm-1": 536, "its_intensity_km_per_mol": 2900, "total_intensity_km_per_mol": 6082, "highest_polar_longitudinal_frequency_cm-1": 743, "lines": [{"frequency_cm-1": 171, "symmetry": "A2u (∥ c)", "relative_intensity": 8, "raman_active": false, "kinetic_energy": "Co 76%, O 19%"}, {"frequency_cm-1": 200, "symmetry": "Eu (⊥ c)", "relative_intensity": 4, "raman_active": false, "kinetic_energy": "Co 80%"}, {"frequency_cm-1": 356, "symmetry": "Eu (⊥ c)", "relative_intensity": 57, "raman_active": false, "kinetic_energy": "O 81%, As 19%"}, {"frequency_cm-1": 536, "symmetry": "Eu (⊥ c)", "relative_intensity": 100, "raman_active": false, "kinetic_energy": "O 83%, As 17%", "motion": "stretches As–O"}, {"frequency_cm-1": 616, "symmetry": "A2u (∥ c)", "relative_intensity": 40, "raman_active": false, "kinetic_energy": "O 61%, As 38%", "motion": "stretches As–O"}, {"frequency_cm-1": 710, "symmetry": "Eg", "relative_intensity": null, "raman_active": true, "kinetic_energy": "O 97%", "motion": "stretches As–O"}], "all_absorbing_lines_cm-1": [171, 200, 336, 356, 536, 596, 616], "their_relative_intensities": [8, 4, 0, 57, 100, 0, 40]}, "ground_state": {"method": "r²SCAN+U", "program": "dft", "energy_above_hull_meV_per_atom": 0, "magnetic_order": "antiferromagnetic"}, "notes_on_the_results": {"notes": ["Perturbation theory here doesn't take r²SCAN+U with spin, so the crystal was relaxed again in PBEsol+U, with a U of 3.32 eV on Co. These results are for that crystal, and the structure that is given is the one from which it began. The new cell is 0.1% smaller, and its gap on the k-mesh is 2.46 eV.", "The Born charges, as means over directions and each element's atoms, are 2.52 for Co, 4.39 for As and −1.88 for O."]}, "run_times": {"this_property": ["PBEsol+U single point, 5 runs (18 atoms, spin-polarised): from 6 s (75 k-points) to 25 s (320 k-points) on 4 vCPUs, summing to 53 s.", "PBEsol+U search for the lowest filling of the orbitals, 2 runs (18 atoms, 18 k-points, spin-polarised, light settings): 4 to 18 s each on 4 vCPUs (Intel Xeon).", "PBEsol+U relaxation (18 atoms, 75 k-points, spin-polarised, 5 steps): 38 s on 4 vCPUs (Intel Xeon).", "PBEsol+U single point with band energies, 2 runs (18 atoms, 320 k-points, spin-polarised): 7 s (bands at 68 k-points) and 7 s (bands at 21 k-points) on 16 vCPUs (AMD EPYC).", "PBEsol+U DFPT Γ-point phonons, permittivity and Born charges with their ground state (18 atoms, 108 k-points, 144-point k-mesh for the field's response in a reduced basis, spin-polarised): 3.7 min on 16 vCPUs (AMD EPYC).", "Together these used 71 vCPU-minutes."]}}